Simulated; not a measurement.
{"property": "hyperfine couplings of a paramagnetic defect, as ESR and ENDOR would see them", "host": "wurtzite GaN", "formula": "GaN", "defect": "Hg on a site of Ga", "symbol": "Hg_Ga", "charge": 0, "spin_S": "1/2", "method": "Every coupling is calculated by DFT, and not measured, in the plane-wave PAW program VASP 6.6.1 (a patched build), with the tensors as in Szász, Hornos, Marsman and Gali (Phys. Rev. B 88, 075202). Each is under its method's name: the screened hybrid HSE06; DD-PBE0, an unscreened hybrid with a share of 1/ε∞ = 0.184 of exact exchange (with ε∞ from r²SCAN in our DFT code); the meta-GGA r²SCAN; or the GGA PBEsol. With less exact exchange a trapped carrier tends to spread further. The cell has 156 sites, on r²SCAN's lattice from our DFT code, with the Γ point alone, a cutoff of 405 eV and the PAW files Ga_d_GW, Hg and N. The starting structure and the spin came from an earlier search over sites, shapes and spins, in r²SCAN and HSE06 in our DFT code. HSE06 relaxed it at that spin, aiming at forces under 0.05 eV/Å. Each method was then made self-consistent at that one structure and spin, from HSE06's orbitals. To show the one k-point's error, which is probably smaller in the hybrids, PBEsol was also run on a 2×2×2 Monkhorst–Pack mesh. The contact term includes VASP's perturbative term for the core's polarisation at N, which VASP finds with a GGA's potential in every method. It leaves out the frozen core's polarisation at Ga and Hg. The calculation is scalar-relativistic, with no spin–orbit coupling, and so has no g shift and no orbital term. It has no vibrations either. Nuclear spins, moments and abundances are from EasySpin's table, after Stone (IAEA INDC(NDS)-0658 and 0650).", "lab_check": "For nuclei other than transition-metal guests' own, the method passed its check against 73 measured couplings of 45 centres: HSE06's median error in a coupling's size was 7%, with 65 within 30%. DD-PBE0's was 7%, r²SCAN's 10% and PBEsol's 19%. HSE06's median error in 16 measured quadrupole couplings' sizes was 8%, and 58 of 71 centres had the point group of their source's model. Signs weren't checked, and many of the measured values were read from abstracts or from others' tables. Another 8 measured centres have no finished calculation.", "known_error": "In tests in HSE06 on a few centres, the largest coupling of the atom with the most spin changed by up to 7% in a cell twice as large (5 centres, in SiC, AlN, Si₃N₄ and HfO₂), by up to 3% with a higher cutoff and finer grids (9 centres), and by under 1% when relaxed further (10). In the first two of those tests, weaker couplings changed by up to 11% and 6%. All of those were at the Γ point. For five more centres in smaller cells of InGaZnO₄, In₂O₃ and ZnO, three of them at a mean-value point, the higher cutoff and finer grids changed none by over 4%. In narrower gaps the spin reaches further, and the errors are larger: for Se⁺ in Si, in PBEsol, 512 sites on a mesh changed the nearest Si's coupling by about 20%, and a weaker one by over a factor of two. Each PAW file was tested on a few small radicals or free ions, against all-electron X2C in PySCF in the same functional, with the coupling's operator by our own code. Each isotope below has VASP's error in a for the worst test with s-like spin, and for the worst with pure p or d spin, whose a comes from polarisation alone, where there was such a test. Those errors are percentages of the all-electron HSE06 value, and a positive one lies on the side away from zero. With p or d spin, much of r²SCAN's and PBEsol's difference from HSE06 in a is this error in the core's treatment, so b and the atoms' spins compare the functionals more fairly. The field gradients weren't tested in that way. Quadrupole couplings of B, Zn, Ga, Ge and In may be somewhat off. Searching 47 defects again, with three times the random moves, found a state that was over 0.1 eV lower at 5 of their 154 stable charges (3%), all in oxides.", "definitions": "Couplings are for H = S·A·I, with the state's whole spin S, and include the sign of the isotope's magnetic moment. The isotropic part a is the contact term. The axial part b is half of the dipolar principal value of largest size, so an axial tensor has a + 2b along its axis and a − b across it. At g = 2, 28.0 MHz splits a line by 1 mT. Vzz is the electric field gradient's principal value of largest size, and η is |Vxx − Vyy|/|Vzz|. In the methods other than HSE06, b and Vzz are from the principal values whose axes lie nearest to HSE06's. An atom's spin is the net spin, in electrons, of all the space that is nearer to it than to any other atom, so a vacancy's is shared among its neighbours. The parts by angular momentum are those within its PAW sphere, which misses much of a diffuse orbital and can take in some of a neighbour's. Places are in Å from the defect's middle. They and the axes are in the Cartesian frame of the primitive cell below. A small v is a vacancy.", "notes": ["The a of Hg is rough here, as it leaves out the core's polarisation. VASP's term for that is 12% of it in DD-PBE0, 14% of it in r²SCAN and 28% of it in PBEsol."], "structure_in_HSE06": {"in_words": "One Hg lies on a 4-fold site of Ga, with 4 N at 2.17 to 2.32 Å.", "atoms_as_element_x_y_z_spin": ["Hg 0.00 0.00 0.00 0.08", "N -0.10 -0.06 2.17 0.05", "N 1.70 -1.10 -0.79 0.05", "N -0.11 2.03 -0.79 0.05", "N -1.89 -1.09 -0.78 0.59"]}, "spin_on_all_atoms_by_element": {"HSE06": {"Ga": -0.01, "Hg": 0.08, "N": 0.94}, "DD-PBE0": {"Ga": -0.01, "Hg": 0.08, "N": 0.93}, "r²SCAN": {"Ga": -0.01, "Hg": 0.07, "N": 0.94}, "PBEsol": {"Ga": 0.01, "Hg": 0.07, "N": 0.92}, "PBEsol on the mesh": {"Ga": 0.02, "Hg": 0.08, "N": 0.91}}, "isotopes": {"¹⁹⁹Hg": {"I": "1/2", "γ/2π_MHz/T": 7.712, "natural_abundance_percent": 16.87, "tests_on_radicals": {"with s-like spin": {"all_electron_a_in_HSE06_MHz": 6331, "VASP's_error_percent": {"HSE06": 7, "r²SCAN": 8, "PBEsol": 13}}, "VASP's_error_in_b_in_HSE06_percent": 9}}, "⁶⁹Ga": {"I": "3/2", "γ/2π_MHz/T": 10.248, "Q_barn": 0.171, "natural_abundance_percent": 60.108, "tests_on_radicals": {"with s-like spin": {"all_electron_a_in_HSE06_MHz": 1783, "VASP's_error_percent": {"HSE06": -1, "r²SCAN": -3, "PBEsol": 0}}, "with pure p spin": {"all_electron_a_in_HSE06_MHz": -310, "VASP's_error_percent": {"HSE06": 22, "r²SCAN": 31, "PBEsol": 5}}, "VASP's_error_in_b_in_HSE06_percent": -2}}, "¹⁴N": {"I": "1", "γ/2π_MHz/T": 3.078, "Q_barn": 0.02044, "natural_abundance_percent": 99.632, "tests_on_radicals": {"with s-like spin": {"all_electron_a_in_HSE06_MHz": 127, "VASP's_error_percent": {"HSE06": 2, "r²SCAN": 13, "PBEsol": 5}}, "with pure p spin": {"all_electron_a_in_HSE06_MHz": 26.2, "VASP's_error_percent": {"HSE06": 6, "r²SCAN": 67, "PBEsol": 22}}, "VASP's_error_in_b_in_HSE06_percent": 3}}}, "about_the_shells": "No symmetry was imposed on the runs. The approximate point group has those of the crystal's operations that keep the nearby atoms within 0.07 Å (0.2 Å in a flexible network, if its bonds match), and the main spins and their couplings within 15%, in HSE06 or on a mesh if one was run. Spins and tensors are averaged over it, since the supercell and its k-point often have less symmetry than the defect. Where they split like nuclei by more than that, the group found is too low. A shell is the nuclei of one element that lie about as far from the defect's middle and whose principal values match within about 5% of the largest, by symmetry or by chance. Its values are their mean, and its place, neighbours and axis are those of one of them. Only the defect's own atoms, those with the most spin and the most strongly coupled are given, and none that lies nearly as close to the defect's image in the next cell. The values are for one frozen structure, whose spin can be gathered on fewer atoms than ESR finds. A real centre that hops or tunnels between like distortions shows their average, and one on another of the host's sites may differ.", "approximate_point_group": "Cs", "shells": [{"nucleus": "¹⁹⁹Hg", "count": 1, "role": "the defect's own", "place_Å": "0.00 0.00 0.00", "from_the_nearest_atom_with_the_most_spin_Å": 2.32, "neighbours": "4 N at 2.17 to 2.32 Å", "spin_on_each_atom": {"HSE06": 0.077, "DD-PBE0": 0.079, "r²SCAN": 0.072, "PBEsol": 0.068, "PBEsol on the mesh": 0.078}, "spin_in_its_sphere_in_HSE06": {"s": -0.018, "p": 0.025, "d": 0.067}, "isotropic_a_MHz": {"HSE06": -1302, "DD-PBE0": -1107, "r²SCAN": -882, "PBEsol": -353, "PBEsol on the mesh": -386}, "axial_b_MHz": {"HSE06": 108, "DD-PBE0": 103, "r²SCAN": 87.5, "PBEsol": 71.1, "PBEsol on the mesh": 75.7}, "principal_values_in_HSE06_MHz": [-1410, -1409, -1085], "axis_of_b_in_HSE06": "0.82 0.47 0.34"}, {"nucleus": "⁶⁹Ga", "count": 2, "place_Å": "-1.68 -2.86 -0.03", "from_the_nearest_atom_with_the_most_spin_Å": 1.94, "neighbours": "4 N at 1.93 to 1.94 Å", "spin_on_each_atom": {"HSE06": -0.005, "DD-PBE0": -0.004, "r²SCAN": -0.005, "PBEsol": 0.0, "PBEsol on the mesh": 0.0}, "spin_in_its_sphere_in_HSE06": {"s": -0.005, "p": -0.009, "d": 0.008}, "isotropic_a_MHz": {"HSE06": -88.0, "DD-PBE0": -82.1, "r²SCAN": -81.8, "PBEsol": -52.4, "PBEsol on the mesh": -55.0}, "axial_b_MHz": {"HSE06": 0.89, "DD-PBE0": 1.17, "r²SCAN": 1.51, "PBEsol": 1.82, "PBEsol on the mesh": 1.83}, "principal_values_in_HSE06_MHz": [-89.4, -88.3, -86.2], "axis_of_b_in_HSE06": "0.63 0.77 0.13", "quadrupole_coupling_eQVzz/h_MHz": {"HSE06": 11.6, "DD-PBE0": 11.0, "r²SCAN": 9.79, "PBEsol": 8.46, "PBEsol on the mesh": 8.71}, "η_in_HSE06": 0.3}, {"nucleus": "⁶⁹Ga", "count": 1, "place_Å": "-1.68 -0.97 -2.72", "from_the_nearest_atom_with_the_most_spin_Å": 1.95, "neighbours": "4 N at 1.94 to 1.95 Å", "spin_on_each_atom": {"HSE06": -0.003, "DD-PBE0": -0.003, "r²SCAN": -0.003, "PBEsol": 0.0, "PBEsol on the mesh": 0.0}, "spin_in_its_sphere_in_HSE06": {"s": -0.004, "p": -0.008, "d": 0.008}, "isotropic_a_MHz": {"HSE06": -79.6, "DD-PBE0": -74.6, "r²SCAN": -75.4, "PBEsol": -47.8, "PBEsol on the mesh": -50.3}, "axial_b_MHz": {"HSE06": 2.07, "DD-PBE0": 2.04, "r²SCAN": 1.91, "PBEsol": 1.95, "PBEsol on the mesh": 1.97}, "principal_values_in_HSE06_MHz": [-82.7, -80.7, -75.5], "axis_of_b_in_HSE06": "0.70 0.40 -0.59", "quadrupole_coupling_eQVzz/h_MHz": {"HSE06": 13.7, "DD-PBE0": 12.8, "r²SCAN": 11.1, "PBEsol": 8.91, "PBEsol on the mesh": 9.44}, "η_in_HSE06": 0.09}, {"nucleus": "¹⁴N", "count": 1, "role": "the one with the most spin in HSE06", "place_Å": "-1.89 -1.09 -0.78", "neighbours": "3 Ga at 1.94 to 1.95 Å and 1 Hg at 2.32 Å", "spin_on_each_atom": {"HSE06": 0.589, "DD-PBE0": 0.545, "r²SCAN": 0.473, "PBEsol": 0.328, "PBEsol on the mesh": 0.357}, "spin_in_its_sphere_in_HSE06": {"s": 0.016, "p": 0.397}, "isotropic_a_MHz": {"HSE06": 23.7, "DD-PBE0": 20.8, "r²SCAN": 34.9, "PBEsol": 11.3, "PBEsol on the mesh": 12.4}, "core's_part_of_a_in_HSE06_MHz": -29.2, "axial_b_MHz": {"HSE06": 28.5, "DD-PBE0": 26.6, "r²SCAN": 23.5, "PBEsol": 15.7, "PBEsol on the mesh": 17.0}, "principal_values_in_HSE06_MHz": [80.7, -4.79, -4.75], "axis_of_b_in_HSE06": "0.82 0.47 0.31", "quadrupole_coupling_eQVzz/h_MHz": {"HSE06": 4.24, "DD-PBE0": 3.9, "r²SCAN": 3.23, "PBEsol": 2.1, "PBEsol on the mesh": 2.33}, "η_in_HSE06": 0.03}, {"nucleus": "⁶⁹Ga", "count": 2, "place_Å": "3.14 -0.06 -0.06", "from_the_nearest_atom_with_the_most_spin_Å": 5.18, "neighbours": "4 N at 1.92 to 1.96 Å", "spin_on_each_atom": {"HSE06": 0.003, "DD-PBE0": 0.004, "r²SCAN": 0.003, "PBEsol": 0.004, "PBEsol on the mesh": 0.005}, "spin_in_its_sphere_in_HSE06": {"p": 0.001, "d": 0.003}, "isotropic_a_MHz": {"HSE06": -10.4, "DD-PBE0": -10.6, "r²SCAN": -15.3, "PBEsol": -9.18, "PBEsol on the mesh": -10.7}, "axial_b_MHz": {"HSE06": 1.83, "DD-PBE0": 2.07, "r²SCAN": 2.24, "PBEsol": 2.49, "PBEsol on the mesh": 2.53}, "principal_values_in_HSE06_MHz": [-13.0, -11.5, -6.76], "axis_of_b_in_HSE06": "0.74 0.57 0.36", "quadrupole_coupling_eQVzz/h_MHz": {"HSE06": -6.89, "DD-PBE0": -6.84, "r²SCAN": -6.87, "PBEsol": -7.01, "PBEsol on the mesh": -7.03}, "η_in_HSE06": 0.63}, {"nucleus": "⁶⁹Ga", "count": 1, "place_Å": "-4.86 -2.81 -0.05", "from_the_nearest_atom_with_the_most_spin_Å": 3.51, "neighbours": "4 N at 1.94 to 1.95 Å", "spin_on_each_atom": {"HSE06": -0.002, "DD-PBE0": -0.002, "r²SCAN": -0.002, "PBEsol": -0.001, "PBEsol on the mesh": -0.001}, "spin_in_its_sphere_in_HSE06": {"s": -0.001, "p": -0.001, "d": 0.001}, "isotropic_a_MHz": {"HSE06": -11.4, "DD-PBE0": -11.9, "r²SCAN": -15.1, "PBEsol": -13.0, "PBEsol on the mesh": -12.7}, "axial_b_MHz": {"HSE06": 0.37, "DD-PBE0": 0.37, "r²SCAN": 0.44, "PBEsol": 0.48, "PBEsol on the mesh": 0.43}, "principal_values_in_HSE06_MHz": [-11.9, -11.7, -10.7], "axis_of_b_in_HSE06": "0.86 0.49 -0.15", "quadrupole_coupling_eQVzz/h_MHz": {"HSE06": 1.73, "DD-PBE0": 1.68, "r²SCAN": 1.69, "PBEsol": 1.56, "PBEsol on the mesh": 1.66}, "η_in_HSE06": 0.78}, {"nucleus": "⁶⁹Ga", "count": 2, "place_Å": "1.52 -0.99 2.59", "from_the_nearest_atom_with_the_most_spin_Å": 4.79, "neighbours": "4 N at 1.92 to 1.95 Å", "spin_on_each_atom": {"HSE06": 0.001, "DD-PBE0": 0.001, "r²SCAN": 0.001, "PBEsol": 0.001, "PBEsol on the mesh": 0.001}, "spin_in_its_sphere_in_HSE06": {"d": 0.001}, "isotropic_a_MHz": {"HSE06": -9.84, "DD-PBE0": -9.95, "r²SCAN": -12.3, "PBEsol": -8.58, "PBEsol on the mesh": -7.83}, "axial_b_MHz": {"HSE06": 0.75, "DD-PBE0": 0.81, "r²SCAN": 0.8, "PBEsol": 0.82, "PBEsol on the mesh": 0.91}, "principal_values_in_HSE06_MHz": [-10.9, -10.3, -8.35], "axis_of_b_in_HSE06": "0.78 -0.60 0.20", "quadrupole_coupling_eQVzz/h_MHz": {"HSE06": -8.08, "DD-PBE0": -8.05, "r²SCAN": -8.09, "PBEsol": -8.25, "PBEsol on the mesh": -8.22}, "η_in_HSE06": 0.13}, {"nucleus": "¹⁴N", "count": 2, "place_Å": "1.70 -1.10 -0.79", "from_the_nearest_atom_with_the_most_spin_Å": 3.59, "neighbours": "3 Ga at 1.90 to 1.92 Å and 1 Hg at 2.18 Å", "spin_on_each_atom": {"HSE06": 0.053, "DD-PBE0": 0.055, "r²SCAN": 0.056, "PBEsol": 0.056, "PBEsol on the mesh": 0.064}, "spin_in_its_sphere_in_HSE06": {"s": 0.001, "p": 0.038}, "isotropic_a_MHz": {"HSE06": 1.44, "DD-PBE0": 1.21, "r²SCAN": 3.0, "PBEsol": 1.25, "PBEsol on the mesh": 1.4}, "core's_part_of_a_in_HSE06_MHz": -2.89, "axial_b_MHz": {"HSE06": 3.01, "DD-PBE0": 3.09, "r²SCAN": 3.12, "PBEsol": 2.87, "PBEsol on the mesh": 2.94}, "principal_values_in_HSE06_MHz": [7.47, -1.65, -1.48], "axis_of_b_in_HSE06": "1.00 0.07 0.02", "quadrupole_coupling_eQVzz/h_MHz": {"HSE06": 0.54, "DD-PBE0": 0.53, "r²SCAN": 0.5, "PBEsol": 0.43, "PBEsol on the mesh": 0.43}, "η_in_HSE06": 0.39}], "agreement_between_methods": {"about": "Each is against HSE06. The overlap is 1 − Σ|s − s′|/Σ(|s| + |s′|) over all atoms, and is 1 where their spins are the same. The counts and the mean are over the shells above that have a principal value of 5 MHz or more in HSE06, and the mean is of the changes' sizes, in the principal value whose axis lies nearest to that of HSE06's largest.", "DD-PBE0": {"overlap_of_the_atoms'_spins": 0.96, "shells_with_the_same_sign_of_a": "8 of 8", "same_strongest_shell": true, "mean_change_in_the_largest_principal_value_percent": 6}, "r²SCAN": {"overlap_of_the_atoms'_spins": 0.88, "shells_with_the_same_sign_of_a": "8 of 8", "same_strongest_shell": true, "mean_change_in_the_largest_principal_value_percent": 21}, "PBEsol": {"overlap_of_the_atoms'_spins": 0.73, "shells_with_the_same_sign_of_a": "8 of 8", "same_strongest_shell": true, "mean_change_in_the_largest_principal_value_percent": 28}}, "host_crystal": {"space_group": "P6_3mc", "primitive_cell_Å": ["3.1839 0.0000 0.0000", "-1.5920 2.7574 0.0000", "0.0000 0.0000 5.1846"], "supercell_matrix": [[3, -1, 1], [-2, -3, 2], [1, -2, -2]], "nearest_image_Å": 12.6}, "run_times": ["a rough start in PBEsol or PBEsol+U, an HSE06 relaxation, and the couplings in HSE06 and then in the three other methods, and in PBEsol on a mesh, in VASP (156 atoms): 10,514 s on 32 vCPUs (Intel Xeon)."]}